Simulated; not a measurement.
{"formula": "MnPd2Au3", "space_group": "Fddd", "property": "electric field gradients and quadrupole couplings", "method": {"name": "r²SCAN", "program": "our DFT code", "known_error": "These runs use our DFT code's usual PAW data, as the ground state did."}, "notes": ["The gradients are for atoms at rest. Vzz is the tensor's principal value of largest size. A coupling is the size of eQVzz/h, for the isotope's tabulated quadrupole moment Q (Stone, IAEA, INDC(NDS)-0833, 2021). A site's number counts its element's sites in the structure's order.", "Spin–orbit coupling is left out, which can move the gradients at and beside Au. In our tests it moved some heavy elements' by next to nothing, and Bi's in Bi₂Se₃ by over half.", "The gradients are those of the magnetic state, whose order, uneven filling of the orbitals or slight distortion can give a site a gradient or an asymmetry that the structure's symmetry forbids. Where it makes a site's atoms differ, the largest is given. An NQR line leaves out the hyperfine field of that order, which would split it.", "The remaining notes are on the crystal's structure and ground state.", "r²SCAN can give a metal moments that are too large, or that the real one lacks, and can choose the wrong order."], "caution": "Some of these results are doubtful; see the notes after them.", "values": {"sites": {"Mn": {"Vzz_1e21_V_per_m2": 0.64, "asymmetry": 0.51, "isotope": "55Mn", "quadrupole_coupling_size_MHz": 5.14, "highest_NQR_line_MHz": 1.48}, "Pd": {"Vzz_1e21_V_per_m2": -2.42, "asymmetry": 0.25, "isotope": "105Pd", "quadrupole_coupling_size_MHz": 38.6, "highest_NQR_line_MHz": 11.4}, "Au1": {"Vzz_1e21_V_per_m2": 10.1, "asymmetry": 0.7, "Vzz_axis": "along a (towards a neighbouring Mn)", "isotope": "197Au", "quadrupole_coupling_size_MHz": 134, "highest_NQR_line_MHz": 72.1}, "Au2": {"Vzz_1e21_V_per_m2": 5.06, "asymmetry": 0.59, "Vzz_axis": "at 89° to its shortest bond (to Pd)", "isotope": "197Au", "quadrupole_coupling_size_MHz": 67.0, "highest_NQR_line_MHz": 35.4}}}, "structure": {"origin_choice": 2, "cell": {"a": 5.679, "b": 8.03, "c": 17.104}, "sites": [["Mn", "8a", 0.125, 0.125, 0.125], ["Pd", "16g", 0.125, 0.125, 0.2924], ["Au", "8b", 0.125, 0.125, 0.625], ["Au", "16g", 0.125, 0.125, 0.4575]], "relaxed_in": "r²SCAN", "starting_structure": "a calculated one from the Alexandria database"}, "ground_state": {"method": "r²SCAN", "program": "our DFT code", "energy_above_hull_meV_per_atom": 48, "magnetic_order": "antiferromagnetic"}, "notes_on_the_results": {"notes": ["By Löwdin's projections in our DFT code, Au1's d orbitals hold 9.74 electrons, and dxy + dx²−y² − (dxz + dyz)/2 − dz² is +0.02, with z along the axis of Vzz; Au2's d orbitals hold 9.73 electrons, and dxy + dx²−y² − (dxz + dyz)/2 − dz² is +0.01, with z along the axis of Vzz. These counts move charge from anions to cations, so they compare only between sites with like neighbours, and to about 0.03 electron. A positive imbalance makes Vzz more positive, but uneven p orbitals, which aren't counted, often outweigh it.", "The gradient at Pd is what is left of large parts that cancel. In our repeats of gradients over 0.3 × 10²¹ V/m² that passed our other checks, our DFT code's and VASP's sizes differed by over a quarter at 3 of 36 sites of Pd.", "The gradient at Au1 and Au2 is less sure than the known error says. Those of linear gold(I) were 11 to 38% too small, and those of square-planar gold(III) up to 1.9 mm/s off, most of all where the measured one is near zero.", "At Mn and Pd, a coarser mesh of k-points may change the gradient by up to a quarter, or by 0.04 × 10²¹ V/m² where it is small."]}, "run_times": {"this_property": ["Our DFT code, r²SCAN single point with electric field gradients (24 atoms, 480 k-points, spin-polarised): 3.8 min on 16 vCPUs (Intel Xeon).", "Our DFT code, r²SCAN single point with electric field gradients on a coarser k-mesh as a check (24 atoms, 216 k-points, spin-polarised): 70 s on 16 vCPUs (Intel Xeon).", "Our DFT code, r²SCAN single point (24 atoms, 216 k-points, spin-polarised): 2.8 min on 16 vCPUs (AMD EPYC).", "Together these used 2.1 vCPU-hours."]}}